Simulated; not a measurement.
{"property": "binding energies and charge levels of a defect pair", "host": "wurtzite AlN", "formula": "AlN", "space_group": "P6_3mc", "defect": "C on a site of N next to Ca on a site of Al", "symbol": "C_N–Ca_Al", "method": "The defects' values and the gaps are calculated by DFT, and not measured. The main ones are the hybrid HSE06's, with PBE0's and r²SCAN's beside them where those were obtained. The program is the DFT code, a plane-wave PAW code, at 420 eV, with one mean-value k-point in each supercell. In every functional the cell is held at r²SCAN's lattice, and the host's sites and the distances between them are r²SCAN's. At each charge r²SCAN relaxed many starts in the small cell (sites, bonds made or broken, spins and random moves), and the best of those in the main cell. HSE06 then relaxed the best few at the charges that might be stable, with further starts where a carrier might settle on one atom. PBE0, whose gap is wider, relaxed HSE06's lowest states again. Charged cells have Kumagai and Oba's correction (Phys. Rev. B 89, 195205), by our own code, with the static permittivity. Band edges are the perfect crystal's in the same functional, a hybrid's from a coarse mesh plus r²SCAN's change to a fine one, and they aren't shifted to the measured gap. As a check of the size, r²SCAN's lowest structures were relaxed again in the large cell. There is no spin–orbit coupling, dispersion term or vibrational energy. Each run's spin is collinear and fixed. Open shells with no net spin were tried only on dangling bonds in a covalent crystal, or where some moments had turned over by themselves. Holes on separate anions were mostly tried only with parallel spins, so their net spin is undecided.", "known_error": "Against 60 measured levels of pairs, most of them in Si and none a deep one in an oxide, this method's HSE06 missed by 0.09 eV on average and by at most 0.42, so close levels or spins may be in the wrong order, and 14 of the 60 came out metastable or at or beyond a band's edge. Against 18 measured binding energies HSE06 missed by 0.21 eV on average and by at most 0.74, nearly always binding too strongly. Other functionals' values weren't checked against measurements. Levels in wide-gap oxides and nitrides are probably less sure, since they move with the share of exact exchange. The large cell moved about 95% of r²SCAN's levels and bindings by 0.09 eV or less, though it tends to move a layered host's further. Searching 61 defects again, with three times the random moves, found a lower state in HSE06 for 5 of them, by 0.2 to 0.5 eV, and at 7 of 183 stable charges.", "definitions": "The two parts are nearest neighbours of their kinds of site, and an interstitial lies beside its partner or on an atom beside it. A binding energy is the separate parts' energy less the pair's, so it's positive where they attract. At a fixed charge the parts share it in the cheapest way that their counted states allow, which may leave a hole (h⁺) or an electron (e⁻) to the crystal. At a given Fermi level each has its own stable charge, and electrons come and go at that level. A neutral defect is the lowest of its neutral state and its charged ones with their carriers given to the crystal, at the band's edge or self-trapped. Each charge has the lowest sites, shape and spin that were found for it, so a level may join states on unlike sites. Levels are thermodynamic. Stable charges, structures and unlabelled values are HSE06's. A level at or just beyond an edge is of a localised state, and may lie inside the real gap, above all where HSE06's is too narrow. Another functional's values are for the same charges, from its own valence band, and may lie outside its own gap. They're left out where no such state was obtained in it, or its lowest isn't counted. A state isn't counted if a carrier has over 30% of its weight spread on the far half of the atoms, so shallow, hydrogen-like levels are missing, and such a donor or acceptor shows as charged across the gap. Nor is one in which the host breaks down at an extreme charge, by joining its anions with more holes than the parts bring or by further atoms leaving their sites, though most that have a milder charge's shape do count, as do most pairs with v_O at +2. Such states weren't searched in full. A state's energy is its cell's less the perfect cell's, with its electrons exchanged at the valence band's top and no reservoir for its atoms. Its nearest atoms are in Å from its middle. An atom's moment is the spin in its share of the cell, which can be a neighbour's dangling bond's. A small v is a vacancy.", "notes_with_values_in_HSE06_unless_they_name_another_method": ["Some of these results are doubtful; see the notes after them."], "band_gap_eV": {"HSE06": 5.6, "PBE0": 6.32, "r2SCAN": 4.88}, "binding_energies": {"at_fixed_charge": [{"reaction": "C_N(+3) + Ca_Al(+1) → C_N–Ca_Al(+4)", "binding_eV": {"HSE06": 3.4, "PBE0": 3.4, "r2SCAN": 3.07, "r2SCAN_in_the_large_cell": 3.37}}, {"reaction": "C_N(0) + Ca_Al(0) → C_N–Ca_Al(0)", "binding_eV": {"HSE06": 1.06, "PBE0": 1.05, "r2SCAN": 0.96, "r2SCAN_in_the_large_cell": 0.99}}, {"reaction": "C_N(0) + Ca_Al(-1) → C_N–Ca_Al(-1)", "binding_eV": {"HSE06": 0.71, "PBE0": 0.72, "r2SCAN": 0.69, "r2SCAN_in_the_large_cell": 0.71}}, {"reaction": "C_N(-1) + Ca_Al(-1) → C_N–Ca_Al(-2)", "binding_eV": {"HSE06": -0.89, "PBE0": -0.89, "r2SCAN": -0.88, "r2SCAN_in_the_large_cell": -0.87}}], "by_fermi_level_in_HSE06": [{"fermi_level": "the valence band's top", "reaction": "C_N(+5) + Ca_Al(+1) + 2 e⁻ → C_N–Ca_Al(+4)", "doubt": "Undecided, since in HSE06 it would move by +0.5 eV with the rearranged states that aren't counted.", "binding_eV": {"HSE06": 2.85}}, {"fermi_level": "mid-gap", "reaction": "C_N(-1) + Ca_Al(-1) → C_N–Ca_Al(-1) + e⁻", "binding_eV": {"HSE06": -0.4}}, {"fermi_level": "the conduction band's bottom", "reaction": "C_N(-1) + Ca_Al(-1) → C_N–Ca_Al(-2)", "binding_eV": {"HSE06": -0.89}}], "between_neutral_defects_in_HSE06": {"binding_eV": {"HSE06": 1.06}, "with_their_carriers_in_the_crystal": []}, "further_apart_in_r2SCAN": {"charge": -2, "about": "Some pairings beyond nearest neighbours, on the nearest pair's kinds of site, each relaxed once at its spin, with no search. A negative energy means that it's bound more strongly.", "pairings": [{"sites_apart_Å": 3.08, "energy_above_the_nearest_pair_eV": {"r2SCAN": -0.82}}, {"sites_apart_Å": 3.64, "energy_above_the_nearest_pair_eV": {"r2SCAN": -0.6}}, {"sites_apart_Å": 3.64, "energy_above_the_nearest_pair_eV": {"r2SCAN": -0.55}}, {"sites_apart_Å": 4.37, "energy_above_the_nearest_pair_eV": {"r2SCAN": -0.44}}, {"sites_apart_Å": 4.37, "energy_above_the_nearest_pair_eV": {"r2SCAN": -0.4}}]}}, "stable_charges_in_HSE06": [4, 0, -1, -2], "charge_transition_levels": [{"transition": "(+4/0)", "above_valence_band_eV": {"HSE06": 0.97, "PBE0": 1.35, "r2SCAN": 0.3, "r2SCAN_in_the_large_cell": 0.36}, "below_conduction_band_in_HSE06_eV": 4.63}, {"transition": "(0/-1)", "above_valence_band_eV": {"HSE06": 1.37, "PBE0": 1.74, "r2SCAN": 0.87, "r2SCAN_in_the_large_cell": 0.86}, "below_conduction_band_in_HSE06_eV": 4.22}, {"transition": "(-1/-2)", "above_valence_band_eV": {"HSE06": 3.29, "PBE0": 3.66, "r2SCAN": 2.8, "r2SCAN_in_the_large_cell": 2.8}, "below_conduction_band_in_HSE06_eV": 2.31}], "levels_of_metastable_charges_between": [{"transition": "(+4/+3)", "above_valence_band_eV": {"HSE06": 1.13, "r2SCAN": 0.47}, "below_conduction_band_in_HSE06_eV": 4.47}, {"transition": "(+3/+2)", "above_valence_band_eV": {"HSE06": 1.06, "r2SCAN": 0.57}, "below_conduction_band_in_HSE06_eV": 4.54}, {"transition": "(+2/+1)", "above_valence_band_eV": {"HSE06": 1.19, "r2SCAN": 0.08}, "below_conduction_band_in_HSE06_eV": 4.41}, {"transition": "(+1/0)", "above_valence_band_eV": {"HSE06": 0.49, "r2SCAN": 0.11}, "below_conduction_band_in_HSE06_eV": 5.11}], "parts_alone": {"C_N": {"stable_charges_in_HSE06": [5, 4, 1, 0, -1], "charge_transition_levels": [{"transition": "(+5/+4)", "above_valence_band_eV": {"HSE06": 0.11, "PBE0": 0.48, "r2SCAN": -0.63, "r2SCAN_in_the_large_cell": -0.66}, "below_conduction_band_in_HSE06_eV": 5.49}, {"transition": "(+4/+1)", "above_valence_band_eV": {"HSE06": 0.26, "PBE0": 0.64, "r2SCAN": -0.43, "r2SCAN_in_the_large_cell": -0.46}, "below_conduction_band_in_HSE06_eV": 5.33}, {"transition": "(+1/0)", "above_valence_band_eV": {"HSE06": 0.71, "PBE0": 1.08, "r2SCAN": 0.24, "r2SCAN_in_the_large_cell": 0.24}, "below_conduction_band_in_HSE06_eV": 4.89}, {"transition": "(0/-1)", "above_valence_band_eV": {"HSE06": 1.69, "PBE0": 2.06, "r2SCAN": 1.22, "r2SCAN_in_the_large_cell": 1.22}, "below_conduction_band_in_HSE06_eV": 3.91}], "levels_of_metastable_charges_between": [{"transition": "(+4/+3)", "above_valence_band_eV": {"HSE06": 0.43, "PBE0": 0.81, "r2SCAN": -0.13, "r2SCAN_in_the_large_cell": -0.15}, "below_conduction_band_in_HSE06_eV": 5.16}, {"transition": "(+3/+2)", "above_valence_band_eV": {"HSE06": 0.47, "PBE0": 0.85, "r2SCAN": -0.67, "r2SCAN_in_the_large_cell": -0.75}, "below_conduction_band_in_HSE06_eV": 5.12}]}, "Ca_Al": {"stable_charges_in_HSE06": [1, 0, -1], "charge_transition_levels": [{"transition": "(+1/0)", "above_valence_band_eV": {"HSE06": 0.46, "PBE0": 0.83, "r2SCAN": 0.04, "r2SCAN_in_the_large_cell": 0.06}, "below_conduction_band_in_HSE06_eV": 5.14}, {"transition": "(0/-1)", "above_valence_band_eV": {"HSE06": 1.03, "PBE0": 1.4, "r2SCAN": 0.59, "r2SCAN_in_the_large_cell": 0.57}, "below_conduction_band_in_HSE06_eV": 4.57}]}}, "states": [{"method": "HSE06", "charge": 5, "stable_for_fermi_levels_eV": null, "net_spin_μB": 1, "structure": "One C lies between the sites, with 2 N at 1.22 to 1.23 Å and 1 Ca at 2.43 Å. One Ca lies between the sites, with 4 N at 2.20 to 2.62 Å, 1 C at 2.43 Å and 2 Al at 2.66 to 2.71 Å. A 4-fold site of Al is empty, 1.29 Å from the C and 1.26 Å from the Ca. A 4-fold site of N is empty, 2.87 Å from the C and 1.35 Å from the Ca. The two empty sites are 1.89 Å apart. Those two atoms are 2.43 Å apart. Of the host's other atoms, these have drawn together: Al–Al from 3.11 to 2.55 Å. Of the host's other atoms, these have drawn apart: N–Al from 1.89 to 2.98 Å. Its largest moments, in μB, are 0.34 on Al, 0.24 on Ca and 0.13 on Al.", "energy_eV": {"HSE06": -1141.438}, "of_which_Kumagai_Oba_correction_eV": 5.013}, {"method": "HSE06", "charge": 4, "stable_for_fermi_levels_eV": [0.0, 0.97], "net_spin_μB": 0, "structure": "One C lies on a 4-fold site of N, with 1 N at 1.16 Å and 1 Al at 1.94 Å. One Ca lies 0.84 Å from a 4-fold site of Al, with 4 N at 2.16 to 2.88 Å and 1 C at 2.72 Å. A 4-fold site of N is empty, 3.31 Å from the C and 1.29 Å from the Ca. Those two atoms are 2.72 Å apart. Of the host's other atoms, these have drawn together: Al–N from 3.08 to 2.12 Å. Of the host's other atoms, these have drawn apart: Al–N from 1.89 to 3.10 Å.", "energy_eV": {"HSE06": -1141.764}, "of_which_Kumagai_Oba_correction_eV": 3.238, "nearest_atoms": ["C -1.96 0.18 -0.11", "Ca 0.62 -0.56 0.31", "N -1.07 0.76 -0.58", "Al -3.57 -0.70 0.53", "N -0.20 -2.47 -0.27", "N -0.19 -0.49 2.39", "Al -1.73 2.52 0.50", "Al 1.36 2.72 0.57", "Al 3.46 -0.80 0.59", "Al -1.73 0.40 -2.67", "Al 1.37 0.38 -2.91"], "next_state_found": {"method": "HSE06", "higher_by_eV": {"HSE06": 0.19}, "net_spin_μB": 0, "structure": "One C lies 0.71 Å from a 4-fold site of N, with 1 N at 1.17 Å, 1 Al at 1.94 Å and 1 Ca at 2.60 Å. One Ca lies 0.64 Å from a 4-fold site of Al, with 3 N at 2.16 to 2.50 Å and 1 C at 2.60 Å. A 4-fold site of N is empty, 3.20 Å from the C and 1.32 Å from the Ca. Those two atoms are 2.60 Å apart. Of the host's other atoms, these have drawn together: Al–N from 3.08 to 2.23 Å and Al–N from 3.08 to 2.12 Å. Of the host's other atoms, these have drawn apart: Al–N from 1.90 to 3.10 Å."}}, {"method": "HSE06", "charge": 3, "stable_for_fermi_levels_eV": null, "net_spin_μB": 1, "structure": "One C lies 0.39 Å from a 4-fold site of N, with 1 N at 1.16 Å, 1 Al at 1.92 Å and 1 Ca at 2.64 Å. One Ca lies 0.60 Å from a 4-fold site of Al, with 3 N at 2.14 to 2.32 Å and 1 C at 2.64 Å. A 4-fold site of N is empty, 3.45 Å from the C and 1.45 Å from the Ca. Those two atoms are 2.64 Å apart. Of the host's other atoms, these have drawn apart: Al–N from 1.89 to 3.08 Å. Its largest moments, in μB, are 0.26 on Al, 0.20 on Al and 0.18 on Ca.", "energy_eV": {"HSE06": -1140.635}, "of_which_Kumagai_Oba_correction_eV": 1.936}, {"method": "HSE06", "charge": 2, "stable_for_fermi_levels_eV": null, "net_spin_μB": 0, "structure": "One Ca lies on a 4-fold site of Al, with 4 N at 2.15 to 2.94 Å and 1 C at 2.74 Å. One C lies between the sites, with 2 N at 1.35 to 1.36 Å and 2 Al at 1.90 to 2.18 Å. A 4-fold site of N is empty, 1.99 Å from the Ca and 2.43 Å from the C. Those two atoms are 2.74 Å apart. Of the host's other atoms, these have drawn together: Al–N from 3.08 to 2.24 Å. Of the host's other atoms, these have drawn apart: N–Al from 1.89 to 2.91 Å and Al–N from 1.90 to 3.33 Å.", "energy_eV": {"HSE06": -1139.573}, "of_which_Kumagai_Oba_correction_eV": 0.865}, {"method": "HSE06", "charge": 1, "stable_for_fermi_levels_eV": null, "net_spin_μB": 1, "structure": "One Ca lies on a 4-fold site of Al, with 3 N at 2.17 to 2.23 Å and 1 C at 2.30 Å. One C lies 0.42 Å from a 4-fold site of N, with 3 Al at 1.97 to 1.98 Å and 1 Ca at 2.30 Å. Those two atoms are 2.30 Å apart. Its largest moments, in μB, are 0.74 on N.", "energy_eV": {"HSE06": -1138.382}, "of_which_Kumagai_Oba_correction_eV": 0.273}, {"method": "HSE06", "charge": 0, "stable_for_fermi_levels_eV": [0.97, 1.37], "net_spin_μB": 0, "structure": "One C lies 0.53 Å from a 4-fold site of N, with 3 Al at 1.94 to 2.01 Å and 1 Ca at 2.22 Å. One Ca lies on a 4-fold site of Al, with 4 N at 2.19 to 2.89 Å and 1 C at 2.22 Å. Those two atoms are 2.22 Å apart.", "energy_eV": {"HSE06": -1137.892}, "of_which_Kumagai_Oba_correction_eV": 0, "nearest_atoms": ["C -0.93 -0.53 -0.30", "Ca 0.93 0.53 0.30", "Al -2.17 0.72 0.52", "Al -0.48 -2.25 0.51", "Al -0.54 -0.32 -2.26", "N 2.83 -0.41 -0.24", "N 1.06 2.65 -0.23", "N 1.05 0.60 2.54"], "next_state_found": {"method": "HSE06", "higher_by_eV": {"HSE06": 0.18}, "net_spin_μB": 2, "structure": "One Ca lies on a 4-fold site of Al, with 4 N at 2.18 to 2.96 Å and 1 C at 2.27 Å. One C lies 0.47 Å from a 4-fold site of N, with 3 Al at 1.93 to 2.05 Å and 1 Ca at 2.27 Å. Those two atoms are 2.27 Å apart. Its largest moments, in μB, are 1.34 on C."}}, {"method": "HSE06", "charge": -1, "stable_for_fermi_levels_eV": [1.37, 3.29], "net_spin_μB": 1, "structure": "One C lies 0.35 Å from a 4-fold site of N, with 3 Al at 1.92 Å and 1 Ca at 2.25 Å. One Ca lies on a 4-fold site of Al, with 3 N at 2.19 to 2.20 Å and 1 C at 2.25 Å. Those two atoms are 2.25 Å apart. Its largest moments, in μB, are 0.70 on C.", "energy_eV": {"HSE06": -1136.518}, "of_which_Kumagai_Oba_correction_eV": 0.123, "nearest_atoms": ["C 0.00 0.00 1.12", "Ca 0.00 0.00 -1.12", "Al 1.64 0.95 1.41", "Al -1.64 0.95 1.41", "Al 0.00 -1.89 1.41", "N -1.80 1.05 -1.80", "N 1.80 1.05 -1.80", "N 0.00 -2.09 -1.80"], "next_state_found": {"method": "HSE06", "higher_by_eV": {"HSE06": 0.1}, "net_spin_μB": 1, "structure": "One C lies 0.37 Å from a 4-fold site of N, with 3 Al at 1.90 to 1.92 Å and 1 Ca at 2.19 Å. One Ca lies on a 4-fold site of Al, with 1 C at 2.19 Å and 3 N at 2.19 to 2.24 Å. Those two atoms are 2.19 Å apart. Its largest moments, in μB, are 0.72 on C and 0.10 on Ca."}}, {"method": "HSE06", "charge": -2, "stable_for_fermi_levels_eV": [3.29, 5.6], "net_spin_μB": 0, "structure": "One C lies 0.46 Å from a 4-fold site of N, with 4 Al at 1.87 to 2.25 Å and 1 Ca at 2.31 Å. One Ca lies on a 4-fold site of Al, with 3 N at 2.21 Å and 1 C at 2.31 Å. Those two atoms are 2.31 Å apart.", "energy_eV": {"HSE06": -1133.231}, "of_which_Kumagai_Oba_correction_eV": 0.627, "nearest_atoms": ["C 0.00 0.00 1.15", "Ca 0.00 0.00 -1.15", "Al -1.61 0.94 1.35", "Al 1.61 0.94 1.35", "Al 0.00 -1.86 1.35", "N -1.80 1.05 -1.88", "N 1.80 1.05 -1.88", "N 0.00 -2.09 -1.88", "Al 0.00 0.00 3.40"]}], "search": {"charges_tried": [-4, -3, -2, -1, 0, 1, 2, 3, 4, 5, 6], "r2SCAN_relaxations_in_the_small_cell": 632, "r2SCAN_relaxations_in_the_main_cell": 77, "HSE06_relaxations": 41}, "host_crystal": {"lattice": "relaxed in r²SCAN", "primitive_cell_Å": ["3.1066 0.0000 0.0000", "-1.5533 2.6904 0.0000", "0.0000 0.0000 4.9785"], "atoms_Å": ["Al 0.0000 1.7936 0.0010", "Al 1.5533 0.8968 2.4902", "N 0.0000 1.7936 1.9008", "N 1.5533 0.8968 4.3900"], "static_permittivity_in_r2SCAN_xx_yy_zz": [7.7, 7.7, 9.1], "supercells": {"small": {"atoms": 72, "nearest_image_Å": 9.6}, "main": {"atoms": 160, "nearest_image_Å": 12.4, "matrix": [[-4, 0, 0], [1, -2, 2], [2, 5, 0]], "k_point": [0.188, 0.145, 0.25]}, "large": {"atoms": 320, "nearest_image_Å": 15.9}}}, "notes_on_the_results": {"notes_with_values_in_HSE06_unless_they_name_another_method": ["C_N–Ca_Al(+4) moves, in r²SCAN, by -0.27 eV in the large cell, so its energy isn't converged with the size.", "C_N–Ca_Al(+4) has a charge correction of 3.2 eV, so its energy is less sure.", "C_N–Ca_Al(+4) fits a point charge poorly, so its correction may be off by 0.3 eV, by a rough estimate.", "C_N–Ca_Al(+6) has a state in which atoms of the host have joined or left their sites, which isn't counted, whether the host or a guest holds the further holes. It would lie under the less positive charges for a Fermi level below 0.23 eV.", "C_N(+5) has a charge correction of 4.5 eV, so its energy is less sure.", "C_N(+5) fits a point charge poorly, so its correction may be off by 0.3 eV, by a rough estimate.", "C_N(+4) has a charge correction of 2.9 eV, so its energy is less sure.", "C_N(+4) fits a point charge poorly, so its correction may be off by 0.2 eV, by a rough estimate."]}, "run_times": ["search of many r²SCAN relaxations, four at a time, in the small cell, 15 runs (72 atoms): 385 to 1,130 s each on 16 vCPUs (AMD EPYC, Intel Xeon).", "r²SCAN relaxation, in the main cell, 84 runs: 26 to 223 s each on 8 vCPUs (AMD EPYC, Intel Xeon).", "HSE06 band edges, in the primitive cell (4 atoms): 8 s on 32 vCPUs (AMD EPYC).", "r²SCAN band edges, in the primitive cell, 2 runs (4 atoms): 6 to 10 s each on 32 vCPUs (AMD EPYC).", "HSE06 relaxation, in the main cell, 42 runs: 5 to 27 s each on one H100.", "r²SCAN relaxation, in the large cell: 29 s on 32 vCPUs (AMD EPYC).", "r²SCAN relaxation, in the large cell, 4 runs: 5 to 6 s each on one H100.", "PBE0 relaxation, in the main cell, 5 runs: 4 to 6 s each on one H100.", "PBE0 band edges, in the primitive cell (4 atoms): 9 s on 32 vCPUs (AMD EPYC)."]}